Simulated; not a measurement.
{"formula": "Sc2Co3Zn", "space_group": "R-3m", "property": "optical response and colour of a metal", "method": {"name": "r²SCAN", "program": "dft", "known_error": "In our tests on 21 metals, its reflectance near 633 nm missed the measured one by 4 percentage points in the median, but by 19 to 28 in copper, TiN and AuAl₂, and in an earlier test by 38 in VN."}, "notes": ["The spectrum is that of independent particles, without local fields or spin–orbit coupling. The free electrons' damping isn't calculated, but taken as 0.1 eV. The transitions between bands are smeared by 0.1 eV, and their lifetimes, which would smooth peaks and dips, are left out.", "A reflectance is a flat surface's at normal incidence, and the colour is that of its mirror reflection in daylight. They and ε are means over polarisations. The film is free-standing and has that mean ε, and the sunlight is AM1.5G. The sphere is far smaller than the wavelength, and a value for a range is a mean over photon energy.", "These are the figures of the magnetic order that is given, and can change much with that order. The plasma energy and colour can be far off if the moments are false.", "The lowest plasmon is taken as the first energy at which ε₁ rises through zero with an ε₂ under 2, or under 5 if that zero is sharp. The strongest peak of energy loss can lie far higher. Over 8 eV ε₁ often grazes zero, so the plasmon can be many eV wide, and another zero could have counted. Its energy hasn't been tested against measurement.", "The remaining notes are on the crystal's structure and ground state.", "r²SCAN puts the magnetic metals Cr, Fe and Co too low in energy beside many of their compounds, so one that has been made can seem unstable, most of all where that element is among its competing phases.", "r²SCAN can give a metal moments that are too large, or that the real one lacks, and can choose the wrong order."], "values": {"unscreened_plasma_energy_of_free_electrons_eV": 4.25, "least_unscreened_plasma_energy_over_polarisations_eV": 3.78, "polarisation_of_plasmon_and_onset": "along c", "lowest_plasmon_eV": 13.94, "interband_onset_eV": null, "reflectance_percent": {"450 nm": 54, "550 nm": 54, "633 nm": 56, "650 nm": 56}, "permittivity_at_633_nm": {"ε1": -2.6, "ε2": 20}, "interband_ε2": {"0.5 eV": 49, "0.75 eV": 35, "1 eV": 36, "1.25 eV": 32, "1.5 eV": 26, "2 eV": 19, "3 eV": 15, "5 eV": 7.3}, "plasmonic_quality_−ε1/ε2_at_633_nm": 0.13, "colour_CIELAB": {"L*": 79, "a*": 1, "b*": 1, "C*": 1}, "sunlight_absorbed_by_an_opaque_piece_percent": 40, "daylight_through_a_10_nm_film_percent": 24, "width_of_hyperbolic_range_eV": 0.0, "absorption_of_a_small_sphere_in_water_um2_per_um3": {"400 to 700 nm": 15, "700 to 1350 nm": 5.1}, "mean_interband_ε2_from_800_to_2500_nm": 34}, "structure": {"cell": {"a": 4.892, "c": 12.585}, "sites": [["Sc", "6c", 0, 0, 0.3825], ["Co", "9d", 0.5, 0, 0.5], ["Zn", "3a", 0, 0, 0]], "relaxed_in": "r²SCAN", "starting_structure": "a calculated one from the Alexandria database"}, "ground_state": {"method": "r²SCAN", "program": "dft", "energy_above_hull_meV_per_atom": 9, "magnetic_order": "ferromagnetic"}, "notes_on_the_results": {"notes": ["The free electrons' plasma energy is 4.25 eV (3.8 across c and 5.1 along c). The plasmon is given for light polarised along c, where the crystal conducts best. With the transitions between bands, the lowest plasmon lies at 13.94 eV, where that polarisation's ε₁ rises through zero and ε₂, with the free electrons' part, is 0.94.", "For light polarised along c, the ε₂ of the transitions between bands is already over 1 at 0.3 eV, the lowest energy that is looked at, so no onset is given. A clear window, in which it stays under 1 just above the plasmon, is looked for only where the plasmon lies under 5 eV.", "At 633 nm, depending on the polarisation, it reflects 58% across c and 52% along c, a contrast of 6 points.", "The absorption of a small sphere of it in water has no strong, clear peak between 0.5 and 5 eV, but rises to 72 μm² per μm³ by 5 eV. The sphere's plasmon needs ε₁ near −3.5 and a small ε₂.", "From 0.78 eV to 1.13 eV, ε₁ is negative for one polarisation and positive for another, and that is the widest of several such stretches. But to count as hyperbolic it has to be larger in size than ε₂ in both, and no such range is 0.05 eV wide. Within that stretch it comes nearest at 0.88 eV, where ε is 2.8 + 41i across c and −20 + 32i along c."]}, "run_times": {"this_property": ["r²SCAN single point with independent-particle optics (6 atoms, 1,024 k-points, 99 bands, k·p interpolation between the k-points, spin-polarised): 3.5 min on 4 vCPUs (Intel Xeon)."]}}